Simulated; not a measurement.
{"formula": "TmNi4Au", "space_group": "F-43m", "property": "Mössbauer parameters", "of": {"nucleus": "197Au"}, "method": {"name": "r²SCAN", "program": "our DFT code", "known_error": "In our tests on ten salts, and no alloy, its splittings missed the measured ones by 0.4 mm/s on average, and by as much where they were small."}, "notes": ["The parameters are for atoms at rest. They are calculated with harder PAW data than usual. Velocities are for the γ ray of 77.3 keV.", "The hyperfine field rests on the calculated magnetic order, leaves out its orbital and dipolar parts, which can be as large, and isn't given as a value. It has hardly been tested at this nucleus, and may be several times off.", "The line was fitted to shifts from −1.47 to +2.45 mm/s, so one outside that range may be further off.", "The values leave out spin–orbit coupling.", "The remaining notes are on the crystal's structure and ground state.", "Tm is calculated as trivalent, with its 4f electrons held in the core, so their moment and levels are left out. Its PAW file is pslibrary's, regenerated with an added f projector that was set by agreement with VASP.", "The ground state's values with spin–orbit coupling are our DFT code's without it, plus the changes that VASP finds in r²SCAN, since our DFT code can't add it with our PAW files that hold 4f electrons in the core."], "caution": "The crystal's structure or ground state is in some doubt; see the notes after the results.", "values": {"sites": {"Au": {"isomer_shift_mm_per_s": null, "quadrupole_splitting_mm_per_s": 0, "contact_hyperfine_field_T": null}}}, "structure": {"cell": {"a": 6.867}, "sites": [["Tm", "4a", 0, 0, 0], ["Ni", "16e", 0.6242, 0.6242, 0.6242], ["Au", "4c", 0.25, 0.25, 0.25]], "relaxed_in": "r²SCAN", "starting_structure": "a calculated one from the Materials Project"}, "ground_state": {"method": "r²SCAN", "program": "our DFT code", "energy_above_hull_meV_per_atom": 7, "magnetic_order_without_4f_moments": "ferromagnetic"}, "notes_on_the_results": {"notes": ["At Au the isomer shift comes out as +2.99 mm/s.", "At Au the calculation gives a contact hyperfine field of +36.3 T, counted as positive along the crystal's net spin moment.", "By Löwdin's projections, Au's d orbitals hold 9.64 electrons. These counts move charge from anions to cations, so they compare only between sites with like neighbours, and to about 0.03 electron.", "The isomer shift is against a source in Pt, from the density at the nucleus by a straight line that is fitted to the measured shifts of 12 sites. It misses those by nearly a fifth of their range, so the shift isn't given as a value. Any hyperfine field from the 4f moments of Tm is left out.", "The remaining notes are on the crystal's structure and ground state.", "DFT often gives a metal weak moments, outside its 4f shells, that the real one lacks, so this one's may not be real."]}, "run_times": {"this_property": ["Our DFT code, r²SCAN single point with electric field gradients (6 atoms, 17×17×17 k-mesh, spin-polarised, 800 eV cutoff): 48 s on 16 vCPUs (AMD EPYC).", "Our DFT code, r²SCAN single point with electric field gradients (6 atoms, 13×13×13 k-mesh, spin-polarised, 800 eV cutoff): 89 s on 4 vCPUs (AMD EPYC).", "Our DFT code, r²SCAN single point (6 atoms, 10×10×10 k-mesh, spin-polarised): 38 s on 4 vCPUs (AMD EPYC).", "Together these used 21 vCPU-minutes."]}}